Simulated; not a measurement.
{"formula": "Y2ZnGa2", "space_group": "C2/m", "property": "magnetic ordering temperature, exchange couplings and magnons", "method": {"name": "r²SCAN linear response, with a classical Monte Carlo", "program": "The DFT code and UppASD 6.0.2"}, "notes": ["The spins are turned slightly, with all the electrons free to relax, and the energy is mapped on E = −Σ J e·e over pairs of unit vectors, so a positive J favours parallel spins.", "The Curie–Weiss temperature is much rougher than an ordering temperature, and can have the wrong sign where couplings compete.", "A coupling's neighbours are the number of such pairs that an atom of its first site has, on average.", "An element's sites are numbered as they come in the structure."], "caution": "Some of these results are doubtful; see the notes after them.", "structure": {"cell": {"a": 10.671, "b": 4.348, "c": 10.444, "beta": 118.25}, "sites": [["Y", "4i", 0.0135, 0, 0.329], ["Y", "4i", 0.1845, 0, 0.0972], ["Zn", "4i", 0.2742, 0, 0.6526], ["Ga", "4i", 0.3611, 0, 0.4356], ["Ga", "4i", 0.4829, 0, 0.1165]], "relaxed_in": "r²SCAN", "starting_structure": "a calculated one from the Alexandria database"}, "values": {"curie_temperature_K": 89, "mean_field_temperature_K": 136, "curie_weiss_temperature_K": 136, "model_keeps_the_order": true, "magnon_bandwidth_meV": 291, "spin_wave_stiffness_meV_Å2": 525, "exchange_stiffness_pJ_per_m": 1.1, "mean_spins_with_what_they_induce_μB": {"Y1": 0.16, "Y2": 0.4}, "chief_couplings": [{"pair": "Y2–Y2", "distance_Å": 3.47, "neighbours": 1, "J_meV": 2.1}, {"pair": "Y2–Y2", "distance_Å": 3.67, "neighbours": 2, "J_meV": 7.95}, {"pair": "Y2–Y2", "distance_Å": 4.35, "neighbours": 2, "J_meV": 3.04}, {"pair": "Y2–Y2", "distance_Å": 5.76, "neighbours": 4, "J_meV": 1.61}, {"pair": "Y2–Y2", "distance_Å": 7.9, "neighbours": 1, "J_meV": 1.14}, {"pair": "Y2–Y2", "distance_Å": 7.9, "neighbours": 1, "J_meV": 0.38}, {"pair": "Y1–Y2", "distance_Å": 3.66, "neighbours": 1, "J_meV": 1.57}, {"pair": "Y1–Y2", "distance_Å": 3.86, "neighbours": 2, "J_meV": 2.53}, {"pair": "Y1–Y2", "distance_Å": 3.92, "neighbours": 1, "J_meV": 1.54}, {"pair": "Y1–Y1", "distance_Å": 3.72, "neighbours": 1, "J_meV": 0.39}]}, "ground_state": {"method": "r²SCAN", "program": "dft", "energy_above_hull_meV_per_atom": 23, "magnetic_order": "ferromagnetic", "kind_of_order_is_decided_in_this_method": false}, "notes_on_the_results": {"notes": ["No d or f shell in it has a moment of over 0.25 μB, so the model takes the atoms with the largest moments for its spins. Such moments needn't act as rigid spins, so its temperatures may be far off.", "In this calculation it is a metal.", "All of one atom's couplings add up to: Y1 +14.5, Y2 +42.6 meV. The model fades them out between 12 and 24 Å, and each sum is of the faded ones, though the chief couplings are given whole.", "In the model this order is stable against every small turn, so no spiral, canting or other order lies lower.", "Moments this small change their size as they turn, which the model leaves out, so the temperatures may be wrong by a factor of two or more.", "The magnons are from linear spin-wave theory without anisotropy. Their stiffness is the geometric mean of three principal values that run from 340 to 1100 meV Å². The higher magnons would be broadened by the electrons' spin flips. The model holds these small moments at a fixed size, so its magnons may be far off.", "The response is on a k-mesh of 540 points, with a smearing of 0.1 eV.", "A metal's distant couplings converge slowly. In our test on 142 metals of up to 16 atoms, by the force theorem, a k-mesh 1.5 times as fine, with the couplings faded out by 36 Å, changed the mean-field temperature by a median 1%. It changed those stiffnesses and magnon speeds that we would give as values by a median 3%, and one in ten by over 14%, and it reversed the order's stability against small turns in 9 of the metals.", "The remaining notes are on the crystal's structure and ground state.", "The magnetic order is undecided, since a rougher run with opposed spins, which are slight within the atomic spheres, ended near or below parallel spins and wasn't followed up. DFT often gives a metal weak moments that the real one lacks, so this one's may not be real."]}, "run_times": {"this_property": ["r²SCAN single point (10 atoms, 100 k-points, spin-polarised, light settings): 15 s on 4 vCPUs (AMD EPYC).", "r²SCAN single point with exchange couplings (10 atoms, 540 k-points, spin-polarised): 26 min on 16 vCPUs (Intel Xeon).", "UppASD, classical Heisenberg Monte Carlo temperature scan with the model's ground state and spin waves (4 spins and 2,135 couplings per cell, supercells of some thousands of spins): 6.5 min on 2 vCPUs (AMD EPYC).", "Together these used 7.2 vCPU-hours."]}}